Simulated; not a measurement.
{"formula": "LaSnSe", "space_group": "P4/nmm", "property": "Mössbauer parameters", "of": {"nucleus": "119Sn"}, "method": {"name": "r²SCAN+rVV10", "program": "our DFT code", "known_error": "In our tests its isomer shifts missed 27 measured ones by 0.12 mm/s on average, and its splittings were typically a quarter off, and too large for tin(II)."}, "notes": ["The parameters are for atoms at rest. Velocities are for the γ ray of 23.87 keV. The splitting has the sign of eQVzz, for the excited level's tabulated quadrupole moment Q of −132 mb (Stone, IAEA, INDC(NDS)-0833, 2021).", "The isomer shift is against CaSnO₃ or SnO₂, from the density at the nucleus by a straight line that is fitted to the measured shifts of 27 sites. How well it ranks similar crystals hasn't been tested.", "Spin–orbit coupling is left out, which can move the gradients at and beside Sn. In our tests it moved some heavy elements' by next to nothing, and Bi's in Bi₂Se₃ by over half."], "structure": {"origin_choice": 2, "cell": {"a": 4.206, "c": 9.571}, "sites": [["La", "2c", 0.25, 0.25, 0.3035], ["Sn", "2a", 0.75, 0.25, 0], ["Se", "2c", 0.25, 0.25, 0.6265]], "relaxed_in": "r²SCAN+rVV10", "starting_structure": "a calculated one from the Alexandria database"}, "values": {"sites": {"Sn": {"isomer_shift_mm_per_s": 2.15, "quadrupole_splitting_mm_per_s": 1.77, "Vzz_1e21_V_per_m2": -21.4, "asymmetry": 0, "Vzz_axis": "along c"}}}, "ground_state": {"method": "r²SCAN+rVV10", "program": "our DFT code", "energy_above_hull_meV_per_atom": 18, "magnetic_order": "none"}, "repeats": [{"of": "a Mössbauer calculation", "report": ["Mössbauer parameters of ¹¹⁹Sn, by VASP in r²SCAN+rVV10, for the crystal at rest and without moments. Every atom is held where it was in our DFT code's calculation of the quadrupole splitting.", "Sn: quadrupole splitting +1.74 mm/s, from Vzz = −20.9 along c and η = 0 (a coarser mesh of k-points changes it by 0.14 mm/s).", "Vzz is in 10²¹ V/m², and the splitting is for Q = −132 mb.", "Spin–orbit coupling is left out, which can move the gradients at and beside Sn.", "By ABINIT in r²SCAN, with every atom held where it was in our DFT code's calculation, the isomer shift of ¹¹⁹Sn is +2.17 mm/s at Sn. ABINIT freezes the core electrons, so it has a straight-line calibration of its own, which misses 27 measured sites by 0.12 mm/s on average.", "ABINIT's shift is for our DFT code's structure, and comes from a line of its own, fitted to nearly the same measured crystals. It leaves out the dispersion correction. The number of sites follows from the structure, which the repeat holds, so it isn't checked."]}], "notes_on_the_results": {"notes": ["At Sn, a coarser mesh of k-points changes the quadrupole splitting by 0.15 mm/s.", "By Löwdin's projections, Sn's valence shell holds 1.44 s and 2.71 p electrons, of which the p orbital along the axis of Vzz holds 1.11 electrons, and the two across it 0.80 each on average. These counts move charge from anions to cations, so they compare only between sites with like neighbours, and to about 0.03 electron. In our tests such counts followed large changes of a gradient, but not always those of about 10%. In a few test crystals an s electron was worth about +3.6 mm/s of shift, and a p electron −0.4."]}, "run_times": {"this_property": ["Our DFT code, r²SCAN+rVV10 single point with electric field gradients (6 atoms, 2,352 k-points): 16 s on 16 vCPUs (AMD EPYC).", "Our DFT code, r²SCAN+rVV10 single point with electric field gradients (6 atoms, 1,152 k-points): 28 s on 4 vCPUs (AMD EPYC).", "Our DFT code, r²SCAN+rVV10 single point (6 atoms, 576 k-points): 24 s on 4 vCPUs (AMD EPYC).", "Together these used 7.7 vCPU-minutes."]}}